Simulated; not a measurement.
{"formula": "LuNbO4", "space_group": "I4_1/a", "property": "shifts of the vibrations at Γ with pressure", "method": {"name": "harmonic modes at Γ, from force constants by perturbation theory in r²SCAN, in cells with 2% less and more volume, with the shape and atoms relaxed", "program": "Our DFT code, with our own scripts for the modes and their slopes", "known_error": "In our tests on 14 insulators without moments, half of 62 measured slopes, all under 10 cm⁻¹ per GPa, were met within 0.4, and nine in ten within 1.1."}, "notes": ["A Grüneisen parameter is −d ln ν/d ln V, and a slope is that times the frequency over the bulk modulus, both at zero pressure and 0 K.", "In our tests, two codes' Grüneisen parameters differed by up to 0.15 for lines above 170 cm⁻¹, and mostly by up to 0.4 for those from 90 to 150, and none under 90 was compared. For a line near 90 cm⁻¹ that pressure softens fast, they were −5.9 and −4.4.", "Polar modes are taken at their transverse frequencies.", "The remaining notes are on the crystal's structure and ground state.", "In a wide-gap oxide of Ti, V, Nb, Ta, Mo or W, the gap in r²SCAN is typically 0 to 15% below the measured edge of absorption, by our tests."], "values": {"highest_mode_slope_cm-1_per_GPa": 1.8, "highest_mode_gruneisen_parameter": 0.34, "least_gruneisen_parameter_of_modes_from_50_cm-1": -1.6, "modes": [{"frequency_cm-1": 106, "symmetry": "Bg", "allowed_in": "Raman", "gruneisen_parameter": 0.6, "slope_cm-1_per_GPa": 0.4, "kinetic_energy_and_motion": "Nb 45%, Lu 39%, O 17%"}, {"frequency_cm-1": 118, "symmetry": "Eg", "allowed_in": "Raman", "gruneisen_parameter": 1.7, "slope_cm-1_per_GPa": 1.3, "kinetic_energy_and_motion": "Lu 89%"}, {"frequency_cm-1": 131, "symmetry": "Au", "allowed_in": "infrared", "gruneisen_parameter": 1.3, "slope_cm-1_per_GPa": 1.1, "kinetic_energy_and_motion": "Nb 53%, Lu 29%, O 18%"}, {"frequency_cm-1": 133, "symmetry": "Eu", "allowed_in": "infrared", "gruneisen_parameter": -1.6, "slope_cm-1_per_GPa": -1.5, "kinetic_energy_and_motion": "O 88%; bends NbO₄ groups"}, {"frequency_cm-1": 165, "symmetry": "Bg", "allowed_in": "Raman", "gruneisen_parameter": 2.2, "slope_cm-1_per_GPa": 2.4, "kinetic_energy_and_motion": "Lu 60%, Nb 20%, O 20%"}, {"frequency_cm-1": 184, "symmetry": "Eu", "allowed_in": "infrared", "gruneisen_parameter": 2.03, "slope_cm-1_per_GPa": 2.5, "kinetic_energy_and_motion": "Lu 45%, Nb 35%, O 19%"}, {"frequency_cm-1": 194, "symmetry": "Eg", "allowed_in": "Raman", "gruneisen_parameter": 1.55, "slope_cm-1_per_GPa": 2.0, "kinetic_energy_and_motion": "Nb 64%, O 26%; shifts NbO₄ groups"}, {"frequency_cm-1": 208, "symmetry": "Au", "allowed_in": "infrared", "gruneisen_parameter": 0.66, "slope_cm-1_per_GPa": 0.9, "kinetic_energy_and_motion": "O 82%, Lu 18%; bends NbO₄ groups"}, {"frequency_cm-1": 239, "symmetry": "Ag", "allowed_in": "Raman", "gruneisen_parameter": 1.41, "slope_cm-1_per_GPa": 2.2, "kinetic_energy_and_motion": "O 100%; turns NbO₄ groups"}, {"frequency_cm-1": 280, "symmetry": "Bu", "allowed_in": "neither Raman nor infrared", "gruneisen_parameter": 0.03, "slope_cm-1_per_GPa": 0.1, "kinetic_energy_and_motion": "O 100%; turns NbO₄ groups"}, {"frequency_cm-1": 317, "symmetry": "Ag", "allowed_in": "Raman", "gruneisen_parameter": 1.02, "slope_cm-1_per_GPa": 2.1, "kinetic_energy_and_motion": "O 100%; bends NbO₄ groups"}, {"frequency_cm-1": 345, "symmetry": "Bg", "allowed_in": "Raman", "gruneisen_parameter": 1.26, "slope_cm-1_per_GPa": 2.9, "kinetic_energy_and_motion": "O 83%, Nb 16%; bends NbO₄ groups"}, {"frequency_cm-1": 356, "symmetry": "Eu", "allowed_in": "infrared", "gruneisen_parameter": 1.91, "slope_cm-1_per_GPa": 4.5, "kinetic_energy_and_motion": "O 95%; turns NbO₄ groups"}, {"frequency_cm-1": 365, "symmetry": "Eg", "allowed_in": "Raman", "gruneisen_parameter": 1.65, "slope_cm-1_per_GPa": 4.0, "kinetic_energy_and_motion": "O 87%; turns NbO₄ groups"}, {"frequency_cm-1": 441, "symmetry": "Eg", "allowed_in": "Raman", "gruneisen_parameter": 1.52, "slope_cm-1_per_GPa": 4.5, "kinetic_energy_and_motion": "O 98%; bends NbO₄ groups"}, {"frequency_cm-1": 465, "symmetry": "Au", "allowed_in": "infrared", "gruneisen_parameter": 0.91, "slope_cm-1_per_GPa": 2.8, "kinetic_energy_and_motion": "O 91%; bends NbO₄ groups"}, {"frequency_cm-1": 466, "symmetry": "Bg", "allowed_in": "Raman", "gruneisen_parameter": 1.42, "slope_cm-1_per_GPa": 4.4, "kinetic_energy_and_motion": "O 98%; bends NbO₄ groups"}, {"frequency_cm-1": 547, "symmetry": "Bu", "allowed_in": "neither Raman nor infrared", "gruneisen_parameter": 1.43, "slope_cm-1_per_GPa": 5.2, "kinetic_energy_and_motion": "O 100%; bends NbO₄ groups"}, {"frequency_cm-1": 638, "symmetry": "Eu", "allowed_in": "infrared", "gruneisen_parameter": 0.53, "slope_cm-1_per_GPa": 2.3, "kinetic_energy_and_motion": "O 78%, Nb 22%; stretches Nb–O antisymmetrically"}, {"frequency_cm-1": 641, "symmetry": "Au", "allowed_in": "infrared", "gruneisen_parameter": 0.65, "slope_cm-1_per_GPa": 2.8, "kinetic_energy_and_motion": "O 90%; stretches Nb–O antisymmetrically"}, {"frequency_cm-1": 701, "symmetry": "Eg", "allowed_in": "Raman", "gruneisen_parameter": 0.72, "slope_cm-1_per_GPa": 3.4, "kinetic_energy_and_motion": "O 87%; stretches Nb–O antisymmetrically"}, {"frequency_cm-1": 725, "symmetry": "Bg", "allowed_in": "Raman", "gruneisen_parameter": 0.51, "slope_cm-1_per_GPa": 2.4, "kinetic_energy_and_motion": "O 82%, Nb 17%; stretches Nb–O antisymmetrically"}, {"frequency_cm-1": 796, "symmetry": "Bu", "allowed_in": "neither Raman nor infrared", "gruneisen_parameter": 0.47, "slope_cm-1_per_GPa": 2.5, "kinetic_energy_and_motion": "O 100%; stretches Nb–O symmetrically"}, {"frequency_cm-1": 799, "symmetry": "Ag", "allowed_in": "Raman", "gruneisen_parameter": 0.34, "slope_cm-1_per_GPa": 1.8, "kinetic_energy_and_motion": "O 100%; stretches Nb–O symmetrically"}], "bulk_modulus_GPa": 150, "percent_change_of_axes_for_1_percent_of_volume": {"a": 0.27, "c": 0.46}}, "structure": {"origin_choice": 2, "cell": {"a": 5.134, "c": 10.816}, "sites": [["Lu", "4a", 0, 0.25, 0.125], ["Nb", "4b", 0, 0.25, 0.625], ["O", "16f", 0.1828, 0.0024, 0.2845]], "relaxed_in": "r²SCAN", "starting_structure": "a guess, made by putting other elements into another crystal's structure, and relaxing or resizing it with learned potentials"}, "ground_state": {"method": "r²SCAN", "program": "our DFT code", "energy_above_hull_meV_per_atom": 0, "magnetic_order": "none"}, "repeats": [{"of": "the vibrations' shifts with pressure", "report": ["The three cells' force constants were calculated again, by displacements in VASP with r²SCAN, which gives a Grüneisen parameter of −1.50 at 133 cm⁻¹ and 0.33 at 801 cm⁻¹. The strained cells and the bulk modulus are the first calculation's, and weren't repeated."]}], "notes_on_the_results": {"notes": ["A separate calculation of its harmonic spectrum, by frozen waves, found no imaginary mode at its own wavevectors."]}, "run_times": {"this_property": ["Our DFT code, r²SCAN relaxation in a fixed cell, 5 runs (12 atoms, 256 k-points): from 6 s (2 steps) to 12 s (4 steps) on 16 vCPUs (AMD EPYC), summing to 42 s.", "Our DFT code, r²SCAN DFPT Γ-point phonons with their ground state, 3 runs (12 atoms, 75 k-points): 11 to 16 s each on 16 vCPUs (AMD EPYC), summing to 43 s.", "Together these used 23 vCPU-minutes."]}}